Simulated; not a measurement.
{"formula": "SrYPt2Zn2", "space_group": "P-3m1", "property": "orbital make-up of the electronic states", "method": {"name": "r²SCAN, with Löwdin's projections of the states", "program": "our DFT code", "known_error": "In our tests on 61 crystals, our DFT code and VASP agreed within 0.05 eV on a centre and 1 point on a share nine times in ten, but another choice of orbitals often changes a share by 10 to 60% of itself, and typically moves a centre by 0.1 eV, or by 0.3 for an early metal's d and 0.7 for a metal's p."}, "notes": ["Our DFT code projects the states on free atoms' orbitals, made orthogonal by Löwdin's method, and our own script averages over energy, so counts and shares are approximate.", "A shell's centre is the mean energy of the middle 80% of its filled states, over all its element's atoms, and its marks are the means around their 10% and 90% points. Its count includes its share of the bonds, so a formally empty shell has one too.", "In our tests against measurement (in arXiv:1505.05245 and arXiv:2007.11150), r²SCAN put the d states of Zn and Cd 1.6 to 3.2 eV too high.", "Energies are from the Fermi level, and states are counted down to −12 eV, or −17 for Y 4d and Zn 3d. A shell may have gaps between its marks, so its centre is a mean and needn't be a level. Weight in a distant band can pull a mark far out, and the centre too.", "Densities of states are of both spins, and are converged to about 5%, except beside narrow peaks and in dips. Those at the Fermi level are averaged over about 0.1 eV, so beside a steep edge they take in its tail.", "The empty d shell of Sr is projected on for the shares, and not for the counts.", "The d shells of Sr and Y are wide enough to take in part of the neighbours' states, so their weight in the filled states and at the Fermi level can be too high.", "These states are calculated without spin–orbit coupling, which would split Pt 5d."], "caution": "Some of these results are doubtful; see the notes after them.", "values": {"filled_shells": {"Y 4d": {"electrons_per_atom": 2.3, "centre_eV": -2.95, "lower_mark_eV": -5.9, "upper_mark_eV": -0.3}, "Pt 5d": {"electrons_per_atom": 9.3, "centre_eV": -3.19, "lower_mark_eV": -4.5, "upper_mark_eV": -2.4}, "Zn 3d": {"electrons_per_atom": 10.0, "centre_eV": -7.43, "lower_mark_eV": -7.6, "upper_mark_eV": -7.1}}, "states_at_the_fermi_level_per_eV_per_atom": 0.69, "mean_states_per_eV_per_atom_in_ranges_from_the_fermi_level": {"−1.5 to 0 eV": 0.32, "−0.3 to 0 eV": 0.55, "0 to 0.3 eV": 0.58, "0 to 1.5 eV": 0.59}, "shares_at_the_fermi_level_percent": {"Y 4d": 30, "Sr 4d": 16, "Pt 5d": 9, "the rest": 44}, "states_at_the_fermi_level_per_eV_per_atom_of_its_element": {"Sr 4d": 0.68, "Y 4d": 1.25, "Pt 5d": 0.19, "Zn 3d": 0.01}}, "structure": {"cell": {"a": 4.39, "c": 7.838}, "sites": [["Sr", "1a", 0, 0, 0], ["Y", "1b", 0, 0, 0.5], ["Pt", "2d", "1/3", "2/3", 0.2905], ["Zn", "2d", "1/3", "2/3", 0.7194]], "relaxed_in": "r²SCAN", "starting_structure": "a calculated one from the Alexandria database"}, "ground_state": {"method": "r²SCAN", "program": "our DFT code", "energy_above_hull_meV_per_atom": 21, "magnetic_order": "none"}, "notes_on_the_results": {"notes": ["Within 1.5 eV of the Fermi level the density of states, per eV and atom and averaged over about 0.1 eV, is highest (0.75) at +0.95 eV. Within 1.5 eV of the Fermi level it is lowest (0.19) at −0.90 eV.", "The rest of the states lies in shells that aren't named, such as most elements' outer s, or in no orbital, as between the atoms. At the Fermi level it is so large that the named shells are a poor description. Most metals' empty p shells aren't projected on, so their neighbours' counts and shares take in part of that weight."]}, "run_times": {"this_property": ["Our DFT code, r²SCAN single point with density of states, 2 runs (6 atoms, 405 k-points, 2,601-point k-mesh for the density of states): 11 to 13 s each on 16 vCPUs (AMD EPYC).", "Of these, the runs added for the analysis of the shells (methods run: r²SCAN) used 2.9 vCPU-minutes.", "Of these, the runs added for the analysis of the Fermi level (methods run: r²SCAN) used 3.5 vCPU-minutes.", "A calculation may also rest on runs that weren't added for it."]}}